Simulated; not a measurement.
{"material": "amorphous Si₀.₇In₀.₃O₁.₈₅ on monolayer MoS₂", "family": "amorphous insulators on monolayer channels", "design": {"channel": "MoS2", "host": "Si", "guest": "In", "share": 0.3, "nitrogen": 0}, "what": "one periodic stack of amorphous Si₀.₇In₀.₃O₁.₈₅ and monolayer MoS₂, with two interfaces", "formula": "In14Mo12H8O89S24Si32", "method": "A stack is periodic, with one perfect trigonal prismatic sheet of 12 formula units between the two faces of a film of the insulator. The film was melted and quenched alone by the learned potential PET-MAD, with every mass set to 25 u, and four hydrogens on each face, which extra anions balance (two H₂O in an oxide). Restraints kept it within 21 Å, the anions apart, and each hydrogen on an anion near its face. That potential, with D3's dispersion, laid the sheet on the film and set the stack's height. Then r²SCAN+rVV10 relaxed its atoms for up to about eight steps at Γ, and r²SCAN at one other k-point lined up the sheet and the film's middle by the potentials at their atoms. The insulator's edges are medians over 6 cells of the glass alone, which PET-MAD quenched and r²SCAN relaxed. They are from PBE0 with 1/ε∞ of exact exchange, in one snapshot of PET-MAD's zero-point and 300 K vibrations. The sheet is cut from the 2H crystal, as r²SCAN+rVV10 relaxes that. Its edges are the free sheet's in HSE06, each moved as spin–orbit coupling moves r²SCAN's. The code is our DFT code, but for the crystal, the spin–orbit shifts and the glass's ε∞, which are VASP's.", "check_against_measurements": {"summary": "This method failed its check, against 20 barriers for holes by photoemission on MoS₂ and WS₂ of one or more layers. A change of insulator was 1.31 eV off (root mean square), where 0.5 was allowed and predicting no change gives 1.28. The values were 1.0 eV off, and the worst, one each of TiO₂ and ZnO, 2.5 eV. Three changes of channel on silica were 0.95 eV off, against 0.57. Six conduction edges by internal photoemission were from 0.4 eV too low to 1.4 eV too high. These figures are from before hydrogen was tethered to the anions in the melt. The channel's gap, which the barrier for electrons subtracts, is unchecked, as are the density, the permittivity and the bonds.", "properties": {}}, "caveats": ["The barriers rest on the dipoles of the film's faces, which the potential and the assumed amount of hydrogen set, and the standard errors leave that out. The potential feels no long-range field, and nothing keeps a film unpolarised. So a stack's barriers are for the film's middle, between faces whose own can differ by 2 eV. An insulator that is grown on a sheet may meet it quite differently, and its screening of the sheet's gap isn't included.", "A stack has a gap if r²SCAN gives it over 0.3 eV at its one k-point. The others are averaged in, and the mean is unsound if they are the majority.", "By our own rule, a cell is partly crystallised if its cations' strongest Bragg peak is over half a perfect crystal's. Glassy ones have 0.15 to 0.4 of it, and some lie between.", "The hybrid's gaps of these glasses can miss those of real films by about 2 eV either way. Silica's is 9.9 eV against a measured 8.9 (Afanas'ev and Stesmans, 2000).", "The quick quench leaves defects in some films, such as molecules of water, or silicon with under four anions."], "against_photoemission": "This very pair wasn't compared. In the check's SiO₂ on monolayer MoS₂, the insulator's conduction edge over the channel's valence edge is 1.41 eV above one group's measured value. In the check's SiO₂ on multilayer MoS₂, the insulator's conduction edge over the channel's valence edge is 0.97 eV above one group's measured value. This design may miss by another amount.", "this_stack": {"electron_barrier_ev": 0.939, "hole_barrier_ev": 3.351, "r2scan_gap_at_one_k_point_ev": 1.818}, "mean_of_all_stacks": {"electron_barrier_ev": 0.932, "hole_barrier_ev": 3.357, "percent_with_a_gap": 100.0}, "partly_crystallised": false, "strongest_bragg_peak_of_the_cations": 0.206, "closest_pair_across_without_hydrogen": {"atoms": "S–O", "angstrom": 2.83}, "hydrogens_on_no_anion": 0, "oxygens_with_two_or_more_hydrogens": 2, "silicons_with_under_four_anions": 0, "quench_ps": 14.1, "structure_from_learned_potential": {"lattice_angstrom": [[11.0, 0.0, 0.0], [-5.5, 9.526, 0.0], [0.0, 0.0, 27.282]], "sites_fractional": [["Mo", 0.1737, 0.6674, 0.0556], ["S", 0.8412, 0.3341, 0.9992], ["S", 0.8433, 0.3364, 0.1135], ["Mo", 0.341, 0.0015, 0.0568], ["S", 0.0079, 0.6691, 0.9988], ["S", 0.0086, 0.6689, 0.113], ["Mo", 0.175, 0.1675, 0.0565], ["S", 0.8422, 0.8351, 0.9992], ["S", 0.8429, 0.8365, 0.1134], ["Mo", 0.3432, 0.502, 0.0567], ["S", 0.0094, 0.1683, 0.9992], ["S", 0.0079, 0.1681, 0.1133], ["Mo", 0.5092, 0.8349, 0.0566], ["S", 0.1762, 0.5004, 0.9995], ["S", 0.175, 0.502, 0.113], ["Mo", 0.5101, 0.3362, 0.0567], ["S", 0.1758, 0.002, 0.9995], ["S", 0.1741, 0.0009, 0.1136], ["Mo", 0.6762, 0.6691, 0.0566], ["S", 0.3427, 0.3349, 0.9997], ["S", 0.3428, 0.3349, 0.1135], ["Mo", 0.8426, 0.0017, 0.056], ["S", 0.5094, 0.6689, 0.9998], ["S", 0.5093, 0.6691, 0.1139], ["Mo", 0.6767, 0.1681, 0.057], ["S", 0.3427, 0.8362, 0.9995], ["S", 0.339, 0.8323, 0.1125], ["Mo", 0.8425, 0.5022, 0.056], ["S", 0.5104, 0.1688, 0.0009], ["S", 0.5094, 0.1697, 0.1135], ["Mo", 0.0084, 0.8353, 0.0562], ["S", 0.6753, 0.502, 0.9993], ["S", 0.6776, 0.5031, 0.1134], ["Mo", 0.0085, 0.3341, 0.0562], ["S", 0.6755, 0.0018, 0.9995], ["S", 0.6773, 0.0014, 0.1132], ["In", 0.6049, 0.3035, 0.484], ["Si", 0.5269, 0.7624, 0.6322], ["Si", 0.6901, 0.5445, 0.248], ["O", 0.1132, 0.1203, 0.3521], ["In", 0.7494, 0.9402, 0.3948], ["Si", 0.4389, 0.4642, 0.4254], ["Si", 0.6836, 0.6404, 0.6899], ["O", 0.7353, 0.7884, 0.3412], ["O", 0.1806, 0.3813, 0.7177], ["O", 0.838, 0.9959, 0.5377], ["O", 0.8692, 0.9159, 0.8022], ["O", 0.0081, 0.0619, 0.2621], ["Si", 0.9204, 0.1594, 0.5222], ["Si", 0.9453, 0.3514, 0.8358], ["Si", 0.2066, 0.1179, 0.7295], ["O", 0.8536, 0.07, 0.3286], ["O", 0.99, 0.2672, 0.649], ["O", 0.5923, 0.5218, 0.7314], ["O", 0.3113, 0.9067, 0.4471], ["Si", 0.8175, 0.6323, 0.5241], ["O", 0.9783, 0.337, 0.3943], ["In", 0.394, 0.2767, 0.2355], ["O", 0.3082, 0.964, 0.6697], ["O", 0.3525, 0.0981, 0.8099], ["O", 0.5495, 0.0916, 0.7545], ["O", 0.9003, 0.3953, 0.3119], ["O", 0.7952, 0.588, 0.7966], ["O", 0.7546, 0.3498, 0.7139], ["O", 0.3546, 0.3048, 0.866], ["O", 0.3581, 0.6627, 0.6237], ["O", 0.5242, 0.8171, 0.4065], ["In", 0.3662, 0.727, 0.3427], ["In", 0.3464, 0.0072, 0.2911], ["O", 0.863, 0.4157, 0.6263], ["O", 0.6802, 0.4804, 0.5227], ["Si", 0.1412, 0.2933, 0.6667], ["O", 0.1372, 0.9511, 0.741], ["O", 0.6036, 0.8249, 0.5806], ["O", 0.579, 0.6552, 0.653], ["O", 0.3289, 0.0723, 0.2237], ["Si", 0.2717, 0.5174, 0.5944], ["O", 0.171, 0.036, 0.8783], ["O", 0.6394, 0.7815, 0.4864], ["O", 0.4979, 0.9827, 0.1938], ["O", 0.9453, 0.6301, 0.5522], ["Si", 0.7149, 0.835, 0.5404], ["Si", 0.895, 0.5844, 0.8405], ["O", 0.787, 0.7906, 0.7152], ["O", 0.5804, 0.3296, 0.7943], ["O", 0.7772, 0.7353, 0.5567], ["O", 0.1637, 0.5725, 0.3461], ["Si", 0.6051, 0.6232, 0.342], ["Si", 0.0399, 0.4172, 0.3415], ["O", 0.2732, 0.8079, 0.7483], ["O", 0.3949, 0.5737, 0.4486], ["O", 0.38, 0.5469, 0.8954], ["O", 0.1103, 0.4855, 0.5902], ["O", 0.8555, 0.1752, 0.4711], ["O", 0.8752, 0.714, 0.4718], ["In", 0.8107, 0.8752, 0.2689], ["O", 0.5215, 0.0974, 0.5017], ["O", 0.2955, 0.1477, 0.5638], ["O", 0.5749, 0.0873, 0.2819], ["Si", 0.6299, 0.4997, 0.7861], ["O", 0.276, 0.4463, 0.8081], ["O", 0.7664, 0.568, 0.661], ["O", 0.7889, 0.7067, 0.2326], ["O", 0.0135, 0.7393, 0.8541], ["O", 0.5425, 0.4677, 0.2175], ["O", 0.0746, 0.8636, 0.4089], ["O", 0.6088, 0.8282, 0.7734], ["O", 0.5875, 0.5556, 0.3974], ["O", 0.0615, 0.7212, 0.6856], ["O", 0.4259, 0.8095, 0.4989], ["O", 0.2037, 0.2842, 0.2215], ["Si", 0.9823, 0.8734, 0.4543], ["Si", 0.1956, 0.8529, 0.7083], ["O", 0.2827, 0.9121, 0.543], ["O", 0.1616, 0.1828, 0.7747], ["O", 0.38, 0.1973, 0.7242], ["O", 0.085, 0.2231, 0.5201], ["In", 0.4751, 0.8691, 0.7367], ["O", 0.2868, 0.8885, 0.3531], ["Si", 0.8324, 0.2556, 0.4263], ["Si", 0.3293, 0.146, 0.8653], ["Si", 0.2807, 0.2071, 0.3625], ["O", 0.2018, 0.6531, 0.8948], ["Si", 0.7712, 0.8974, 0.7558], ["O", 0.4587, 0.1514, 0.8965], ["O", 0.3112, 0.111, 0.3998], ["In", 0.2923, 0.315, 0.525], ["O", 0.9774, 0.5053, 0.8199], ["In", 0.775, 0.1966, 0.747], ["O", 0.3225, 0.3573, 0.3861], ["O", 0.2594, 0.3821, 0.6265], ["Si", 0.7332, 0.3983, 0.6604], ["O", 0.9061, 0.9563, 0.4364], ["Si", 0.0187, 0.1451, 0.3126], ["O", 0.7635, 0.449, 0.239], ["O", 0.0859, 0.9176, 0.5982], ["O", 0.0111, 0.3482, 0.8881], ["Si", 0.9587, 0.3537, 0.6053], ["Si", 0.5417, 0.9473, 0.2462], ["Si", 0.3884, 0.4595, 0.85], ["Si", 0.2415, 0.9403, 0.4026], ["O", 0.7677, 0.3529, 0.4382], ["O", 0.7146, 0.1209, 0.3928], ["Si", 0.4899, 0.7423, 0.4614], ["O", 0.3981, 0.8336, 0.2749], ["In", 0.0414, 0.9183, 0.8232], ["O", 0.0027, 0.296, 0.7903], ["O", 0.5821, 0.3, 0.6357], ["Si", 0.1767, 0.9753, 0.5498], ["Si", 0.4708, 0.1767, 0.7685], ["Si", 0.1584, 0.3304, 0.7736], ["O", 0.8227, 0.0499, 0.7301], ["O", 0.3645, 0.2132, 0.3123], ["O", 0.4375, 0.3574, 0.4682], ["O", 0.5444, 0.5341, 0.8261], ["O", 0.4638, 0.6171, 0.324], ["O", 0.6507, 0.5347, 0.3066], ["O", 0.0843, 0.3148, 0.3085], ["O", 0.6701, 0.9233, 0.2415], ["O", 0.5521, 0.8854, 0.6686], ["In", 0.9835, 0.7091, 0.619], ["Si", 0.3933, 0.939, 0.4986], ["In", 0.6489, 0.2905, 0.8729], ["O", 0.3491, 0.5123, 0.5459], ["O", 0.8791, 0.2462, 0.5617], ["O", 0.1588, 0.1546, 0.6776], ["In", 0.3842, 0.1424, 0.6321], ["O", 0.7771, 0.239, 0.8298], ["O", 0.7942, 0.4896, 0.8854], ["O", 0.0965, 0.9632, 0.4986], ["In", 0.7507, 0.1942, 0.3205], ["H", 0.4326, 0.02, 0.1977], ["H", 0.8345, 0.4589, 0.2624], ["H", 0.1904, 0.3457, 0.2438], ["H", 0.1215, 0.1878, 0.2291], ["H", 0.3275, 0.5961, 0.8907], ["H", 0.1587, 0.6917, 0.8733], ["H", 0.2277, 0.7117, 0.9236], ["H", 0.0758, 0.4414, 0.9009]]}, "structure_after_r2scan": {"lattice_angstrom": [[11.0, 0.0, 0.0], [-5.5, 9.526, 0.0], [0.0, 0.0, 27.282]], "sites_fractional": [["Mo", 0.1925, 0.6495, 0.055], ["S", 0.8588, 0.3161, 0.9988], ["S", 0.8614, 0.3178, 0.1135], ["Mo", 0.3604, 0.9841, 0.0556], ["S", 0.0251, 0.6498, 0.9982], ["S", 0.027, 0.6506, 0.1127], ["Mo", 0.1939, 0.1501, 0.0557], ["S", 0.8602, 0.8169, 0.9981], ["S", 0.8613, 0.8179, 0.1129], ["Mo", 0.3608, 0.4842, 0.0561], ["S", 0.0275, 0.1505, 0.9982], ["S", 0.0267, 0.1497, 0.1128], ["Mo", 0.5271, 0.8168, 0.0558], ["S", 0.1937, 0.4825, 0.9985], ["S", 0.1933, 0.4841, 0.1129], ["Mo", 0.528, 0.3183, 0.0558], ["S", 0.1945, 0.9843, 0.9982], ["S", 0.1934, 0.9832, 0.1129], ["Mo", 0.694, 0.6509, 0.0559], ["S", 0.3609, 0.3177, 0.9986], ["S", 0.361, 0.3164, 0.1132], ["Mo", 0.8607, 0.9836, 0.0554], ["S", 0.5275, 0.6504, 0.9989], ["S", 0.5276, 0.6511, 0.1134], ["Mo", 0.6946, 0.1503, 0.0567], ["S", 0.3608, 0.8176, 0.9982], ["S", 0.3576, 0.8146, 0.1119], ["Mo", 0.8598, 0.4835, 0.0558], ["S", 0.5306, 0.1519, 0.9994], ["S", 0.5273, 0.1526, 0.1126], ["Mo", 0.0273, 0.8175, 0.0554], ["S", 0.6933, 0.4839, 0.9985], ["S", 0.6946, 0.4847, 0.1132], ["Mo", 0.0269, 0.3167, 0.0557], ["S", 0.6937, 0.9841, 0.9987], ["S", 0.6947, 0.9826, 0.1131], ["In", 0.6019, 0.3099, 0.4833], ["Si", 0.5182, 0.7655, 0.6315], ["Si", 0.6907, 0.5485, 0.2509], ["O", 0.1198, 0.1277, 0.3547], ["In", 0.7511, 0.9508, 0.3961], ["Si", 0.4403, 0.472, 0.426], ["Si", 0.6725, 0.6431, 0.6896], ["O", 0.7407, 0.7966, 0.3443], ["O", 0.1643, 0.3814, 0.7175], ["O", 0.8327, 0.0026, 0.5389], ["O", 0.8549, 0.9171, 0.8015], ["O", 0.0153, 0.0671, 0.2648], ["Si", 0.9132, 0.1645, 0.5217], ["Si", 0.9316, 0.3538, 0.8365], ["Si", 0.1918, 0.1189, 0.7289], ["O", 0.8616, 0.079, 0.3312], ["O", 0.9788, 0.2691, 0.6468], ["O", 0.5807, 0.5233, 0.7305], ["O", 0.3066, 0.908, 0.448], ["Si", 0.8175, 0.6396, 0.5231], ["O", 0.9777, 0.3423, 0.3949], ["In", 0.3983, 0.2789, 0.2325], ["O", 0.3012, 0.9664, 0.6709], ["O", 0.339, 0.1002, 0.8102], ["O", 0.5368, 0.096, 0.7536], ["O", 0.9065, 0.4005, 0.3113], ["O", 0.7835, 0.5905, 0.7952], ["O", 0.7497, 0.3571, 0.7143], ["O", 0.3459, 0.3088, 0.8653], ["O", 0.3496, 0.6678, 0.6223], ["O", 0.5258, 0.827, 0.4078], ["In", 0.369, 0.7346, 0.3441], ["In", 0.349, 0.0126, 0.2905], ["O", 0.8543, 0.4204, 0.6258], ["O", 0.6786, 0.4892, 0.5209], ["Si", 0.1289, 0.2959, 0.6661], ["O", 0.1245, 0.9526, 0.7401], ["O", 0.5991, 0.827, 0.5806], ["O", 0.5672, 0.6563, 0.6525], ["O", 0.3336, 0.0751, 0.2223], ["Si", 0.2629, 0.5209, 0.5939], ["O", 0.1571, 0.0415, 0.8785], ["O", 0.6384, 0.7857, 0.487], ["O", 0.5077, 0.9803, 0.1938], ["O", 0.9426, 0.6342, 0.552], ["Si", 0.7128, 0.8404, 0.541], ["Si", 0.8819, 0.5873, 0.8397], ["O", 0.7753, 0.7939, 0.7144], ["O", 0.5672, 0.332, 0.7939], ["O", 0.7793, 0.7435, 0.5566], ["O", 0.1677, 0.5779, 0.3483], ["Si", 0.6105, 0.6318, 0.3447], ["Si", 0.044, 0.4225, 0.3423], ["O", 0.2609, 0.8103, 0.7492], ["O", 0.394, 0.5808, 0.4485], ["O", 0.3706, 0.5519, 0.8941], ["O", 0.1018, 0.4898, 0.5896], ["O", 0.8489, 0.1744, 0.4696], ["O", 0.8788, 0.7227, 0.4714], ["In", 0.8194, 0.8807, 0.2718], ["O", 0.5185, 0.1037, 0.5012], ["O", 0.2914, 0.1536, 0.5646], ["O", 0.5764, 0.0962, 0.2812], ["Si", 0.6179, 0.5017, 0.7855], ["O", 0.2614, 0.4446, 0.8079], ["O", 0.7576, 0.5726, 0.6608], ["O", 0.7929, 0.7105, 0.2358], ["O", 0.0011, 0.7423, 0.8533], ["O", 0.5434, 0.4756, 0.2205], ["O", 0.0776, 0.8765, 0.4082], ["O", 0.5955, 0.8313, 0.7716], ["O", 0.5923, 0.5644, 0.4004], ["O", 0.0521, 0.7235, 0.685], ["O", 0.4256, 0.8159, 0.4999], ["O", 0.2067, 0.2862, 0.2196], ["Si", 0.9848, 0.8827, 0.454], ["Si", 0.1842, 0.8551, 0.7088], ["O", 0.2826, 0.9191, 0.5439], ["O", 0.1451, 0.182, 0.7743], ["O", 0.3656, 0.1997, 0.7243], ["O", 0.0782, 0.2297, 0.5214], ["In", 0.4624, 0.8741, 0.7352], ["O", 0.2891, 0.8953, 0.3534], ["Si", 0.8297, 0.2611, 0.4255], ["Si", 0.3165, 0.1487, 0.8658], ["Si", 0.2885, 0.2145, 0.3623], ["O", 0.1909, 0.6529, 0.8939], ["Si", 0.7583, 0.9005, 0.7548], ["O", 0.4439, 0.152, 0.8972], ["O", 0.321, 0.1202, 0.4004], ["In", 0.2855, 0.3178, 0.5247], ["O", 0.9638, 0.5071, 0.8197], ["In", 0.7624, 0.2002, 0.7482], ["O", 0.3306, 0.3659, 0.3852], ["O", 0.2504, 0.3877, 0.6273], ["Si", 0.7263, 0.4036, 0.6609], ["O", 0.9066, 0.9652, 0.4382], ["Si", 0.0262, 0.1523, 0.3148], ["O", 0.7591, 0.4485, 0.242], ["O", 0.083, 0.9226, 0.5981], ["O", 0.9995, 0.3511, 0.8882], ["Si", 0.9493, 0.3584, 0.604], ["Si", 0.5479, 0.9537, 0.2481], ["Si", 0.377, 0.4624, 0.8493], ["Si", 0.2448, 0.9485, 0.4026], ["O", 0.7677, 0.3598, 0.4392], ["O", 0.7123, 0.1296, 0.3911], ["Si", 0.4896, 0.7491, 0.462], ["O", 0.4038, 0.84, 0.2765], ["In", 0.0268, 0.9225, 0.8244], ["O", 0.9878, 0.2975, 0.7906], ["O", 0.574, 0.303, 0.6371], ["Si", 0.1755, 0.9812, 0.55], ["Si", 0.4568, 0.1794, 0.7687], ["Si", 0.1425, 0.33, 0.7735], ["O", 0.8113, 0.0545, 0.7298], ["O", 0.3661, 0.2167, 0.3111], ["O", 0.4341, 0.3632, 0.4691], ["O", 0.5319, 0.538, 0.8246], ["O", 0.4694, 0.6268, 0.3271], ["O", 0.6541, 0.5413, 0.3098], ["O", 0.0912, 0.3215, 0.3102], ["O", 0.6826, 0.9391, 0.2484], ["O", 0.5434, 0.8892, 0.6677], ["In", 0.9738, 0.7138, 0.6187], ["Si", 0.3914, 0.9442, 0.4989], ["In", 0.6356, 0.2917, 0.8757], ["O", 0.341, 0.5145, 0.5458], ["O", 0.8699, 0.2538, 0.5594], ["O", 0.1449, 0.1566, 0.677], ["In", 0.3767, 0.1446, 0.633], ["O", 0.763, 0.2413, 0.831], ["O", 0.779, 0.493, 0.8842], ["O", 0.0987, 0.9721, 0.4985], ["In", 0.7565, 0.1983, 0.3181], ["H", 0.4416, 0.0162, 0.195], ["H", 0.8336, 0.46, 0.2641], ["H", 0.1965, 0.3538, 0.2395], ["H", 0.1247, 0.1924, 0.229], ["H", 0.3152, 0.5983, 0.8902], ["H", 0.1476, 0.6933, 0.8733], ["H", 0.2182, 0.7098, 0.9233], ["H", 0.0646, 0.4441, 0.9012]]}, "definitions": "The barrier for holes is the channel's valence edge less the insulator's, and that for electrons is the insulator's conduction edge less the channel's. By our own rule, the glass's valence edge passes over one filled level for every 20 anions, which in oxides usually puts it 0.2 to 0.7 eV under the highest, and with nitrogen can put it further. Its conduction edge passes over up to as many empty levels that are spread over fewer than ten atoms.", "run_times": ["r²SCAN and HSE06 on the channel in our DFT code, 2 runs (3 to 12 atoms): 8 to 30 s each on 16 vCPUs (AMD EPYC, Intel Xeon).", "melt, quench and vibrations of the glass with PET-MAD, 6 runs (114 atoms): 982 to 2,433 s each on 4 vCPUs (AMD EPYC, Intel Xeon).", "r²SCAN relaxation of the glass in our DFT code, 6 runs (114 atoms): 169 to 871 s each on 16 vCPUs (AMD EPYC).", "levels of the glass in our DFT code, once with HSE06 and twice with dielectric-dependent PBE0, 6 runs (114 atoms): 224 to 429 s each on 16 vCPUs (AMD EPYC, Intel Xeon).", "melt and quench of the film with PET-MAD, 16 runs (143 atoms): 878 to 2,647 s each on 4 vCPUs (AMD EPYC, Intel Xeon).", "relaxation of the sheet on the film with PET-MAD and D3, 16 runs (179 atoms): 324 to 629 s each on 4 vCPUs (AMD EPYC).", "r²SCAN+rVV10 relaxation of the stack in our DFT code, 16 runs (179 atoms): 56 to 141 s each on 16 vCPUs (AMD EPYC, Intel Xeon)."]}